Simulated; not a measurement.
{"formula": "PbSe", "space_group": "Fm-3m", "property": "a dopant's or impurity's charge states, levels and formation energy", "of": {"defect": "Ca on Pb's site"}, "series": ["Guests on Pb's site in PbSe (Fm-3m)", "Ca on Pb's site in different crystals"], "results": {"r²SCAN+rVV10": {"method": {"name": "r²SCAN+rVV10 supercell at one k-point, searched from several starting structures in PBEsol, corrected for its size, and set against HSE06's band edges, with the energies of the states that are stable or nearly so from a larger supercell of 128 atoms at four k-points", "program": "VASP 6.6.1 for the supercells and the alignment of the band edges, and our DFT code for the host's permittivities, gap in HSE06 and competing phases, with our own scripts for the search, the relaxations and the size correction", "known_error": "As it's run here, against 16 measured levels of s and p elements on a site (12 in Si or Ge), this method was 0.09 eV off on average, or 7% of the gap (34% at worst), where guessing mid-gap is 31% off. That passed our mark. It gave no value for 2 more. For impurities of all sorts it missed our pass mark in Ge, since it lacked over a fifth of the levels and it often mistook the change from one guest to another: 29 levels were 24% of the gap off on average, and mostly too high. The tests of the method as it's run here weren't blind: the calculation, and our rules for which values count, were refined after results on those cases had been seen, though nothing was fitted to them. Formation energies were checked only for 8 interstitial 3d metals in Si, and were 0.43 eV (16%) from measured ones on average, and mostly too low.", "formation_energies": "They are VASP's, all lowered by 0.01 eV, which is our DFT code's difference from it on single points at a charge of 0, each with its own elements. That is because VASP's PAW files here are lighter."}, "values": {"host_band_gap_in_HSE06_eV": 0.72, "stable_charges": [0], "transition_levels": [], "formation_energy_with_fermi_level_at_valence_band_top_eV": {"0": 0.12}, "formation_energy_with_fermi_level_in_mid_gap_eV": 0.12, "growth_for_these_energies": {"favours_the_defect": "most", "chemical_potentials_from_elements_at_0_K_eV": {"Ca": -3.32, "Pb": 0.0}, "in_equilibrium_with": ["solid CaSe from the Materials Project"]}}, "bader_charges": {"method": "Bader's partition of r²SCAN+rVV10's density in our DFT code, on VASP's structures and spins, in units of e. They are usually much smaller than formal charges.", "by_the_cell's_charge": {"0": {"guest": 1.5, "atom_that_it_replaces": 0.96, "nearest_neighbours": [{"element": "Se", "count": 6, "mean_charge": -1.05, "in_the_perfect_crystal": -0.96}]}}}, "second_code": {"method": "Our DFT code repeated the stable states in r²SCAN+rVV10 as single points on VASP's structures and spins, with its own PAW files and its own energies of the elements. It then searched each for a lower electronic state, with the spin free and the atoms held. The structures, the band edges, any change in a larger supercell and any hydrogen-like estimate are taken from the first calculation, so those aren't checked.", "formation_energy_from_the_elements_in_mid_gap": {"VASP_eV": -3.18, "dft_eV": -3.19, "difference_as_percent": -0.4}, "search_by_charge": {"0": "It found no state more than 0.05 eV lower."}}}, "HSE06": {"method": {"name": "HSE06 supercell at one k-point, with the atoms relaxed from where r²SCAN+rVV10 left them after a search in PBEsol, and corrected for its size, with r²SCAN+rVV10's changes of energy in a larger supercell of 128 atoms at four k-points", "program": "Our DFT code, after the semilocal runs in VASP 6.6.1, with our own scripts for the search, the relaxations and the size correction", "known_error": "As it's run here, against 18 measured levels of s and p elements on a site (13 in Si or Ge), this method was 0.08 eV off on average, or 9% of the gap (36% at worst), and mostly too high, where guessing mid-gap is 32% off. That passed our mark. For impurities of all sorts it missed our pass mark in Ge, since it lacked over a fifth of the levels and it often mistook the change from one guest to another: 30 levels were 24% of the gap off on average, and mostly too high. The tests of the method as it's run here weren't blind: the calculation, and our rules for which values count, were refined after results on those cases had been seen, though nothing was fitted to them."}, "values": {"host_band_gap_eV": 0.72, "stable_charges": [0], "transition_levels": []}}, "DD-RSH-CAM": {"method": {"name": "DD-RSH-CAM supercell at one k-point, with the atoms relaxed from where r²SCAN+rVV10 left them after a search in PBEsol, and corrected for its size, with r²SCAN+rVV10's changes of energy in a larger supercell of 128 atoms at four k-points", "program": "Our DFT code, after the semilocal runs in VASP 6.6.1, with our own scripts for the search, the relaxations and the size correction", "known_error": "As it's run here, against 16 measured levels of s and p elements on a site (13 in Si or Ge), this method was 0.10 eV off on average, or 10% of the gap (42% at worst), and mostly too high, where guessing mid-gap is 31% off. That passed our mark. It gave no value for 2 more. For impurities of all sorts it missed our pass mark in Ge, since it lacked over a fifth of the levels and it often mistook the change from one guest to another: 30 levels were 23% of the gap off on average, and mostly too high. The tests of the method as it's run here weren't blind: the calculation, and our rules for which values count, were refined after results on those cases had been seen, though nothing was fitted to them."}, "values": {"host_band_gap_eV": 0.54, "stable_charges": [0], "transition_levels": []}}}, "agreement": "The functionals r²SCAN+rVV10, HSE06 and DD-RSH-CAM agree that this defect stays neutral, with no donor or acceptor level. These results aren't independent: the hybrids start from r²SCAN+rVV10's structures and spins, or from each other's, and try no other charge, and r²SCAN+rVV10 takes HSE06's band edges.", "formation_energy_from_the_elements_in_mid_gap": {"about": "The guest comes from its element at 0 K, and any atom that it replaces returns to its own, so no compound limits their chemical potentials. The Fermi level is in the middle of HSE06's gap, and each method has its own lowest charge there. The elements have r²SCAN's structures and magnetic orders in each method, but for weak moments and moves worth under 0.05 eV, and any change that r²SCAN found in a larger supercell is added in each. Unless it's noted otherwise, the r²SCAN and rev-vdW-DF2 values are VASP's, shifted by our DFT code's difference from it on single points in r²SCAN. The HSE06 value comes from the same code and supercells as its levels, with no dispersion forces. The rev-vdW-DF2 value comes from single points in VASP on r²SCAN's structures and spins, at each charge within 0.5 eV of the lowest in r²SCAN. HSE06's and rev-vdW-DF2's formation energies haven't been checked against measurements.", "r²SCAN+rVV10": {"program": "VASP, shifted towards our DFT code", "charge": 0, "energy_eV": -3.19}, "HSE06": {"program": "our DFT code", "charge": 0, "energy_eV": -3.13, "by_charge_with_fermi_level_at_valence_band_top_eV": {"0": -3.13}}, "rev-vdW-DF2": {"program": "VASP, shifted towards our DFT code", "charge": 0, "energy_eV": -2.98}, "agreement": {"on_the_sign": "they agree", "spread_eV": 0.21, "spread_as_percent_of_the_mean_size": 7}}, "explaining_quantities": {"about": "These are for the first supercell, and the charges that came out stable, except those whose energy is only an estimate. Each functional relaxes from the last one's structure, and stops once it's predicted to gain under 8 meV more (16 in r²SCAN, after its first step), so distances may be a few hundredths of an Å off its own minimum, or still the last one's. One k-point can split bonds that should be equal, by as much as 6% for a soft centre in a narrow gap, and so a splitting of that size doesn't show a real distortion. A guest's move off its site may be false too. Orbitals are Kohn–Sham ones at the supercell's one k-point, which misses the band edges, and count from that functional's own valence-band top with no correction for the cell's charge, so they aren't transition levels. The nearest atoms needn't all be bonded.", "host_band_edges_on_r²SCAN+rVV10's_structure_with_the_mean_potentials_aligned": {"r²SCAN+rVV10": {"valence_band_top_eV": 0.0, "conduction_band_bottom_eV": 0.57}, "HSE06": {"valence_band_top_eV": -0.12, "conduction_band_bottom_eV": 0.6}}, "host_static_permittivity_in_r²SCAN_principal_values": [215.4, 215.4, 215.4], "r²SCAN+rVV10": {"moments_and_shares": "within VASP's atomic spheres", "nearest_atoms_of_the_replaced_atom_Å": {"Se": [3.07, 3.07, 3.07, 3.07, 3.07, 3.07]}, "by_charge": {"0": {"no_atom_moved_in_this_functional": true, "nearest_atoms_Å": {"Se": [3.0, 3.0, 3.01, 3.01, 3.01, 3.01]}, "guest_off_its_site_Å": 0.0, "largest_move_of_a_host_atom_Å": 0.08, "the_cell's_moment_μB": 0, "highest_filled_orbital": {"eV": -0.36, "percent_on_the_guest": 0}, "lowest_empty_orbital": {"eV": 0.93, "percent_on_the_guest": 0}}}}, "HSE06": {"moments_and_shares": "Hirshfeld's and Voronoi's, in our DFT code", "nearest_atoms_of_the_replaced_atom_Å": {"Se": [3.07, 3.07, 3.07, 3.07, 3.07, 3.07]}, "by_charge": {"0": {"no_atom_moved_in_this_functional": true, "nearest_atoms_Å": {"Se": [3.0, 3.0, 3.01, 3.01, 3.01, 3.01]}, "guest_off_its_site_Å": 0.0, "largest_move_of_a_host_atom_Å": 0.08, "the_cell's_moment_μB": 0, "highest_filled_orbital": {"eV": -0.41, "percent_on_the_guest": 1}, "lowest_empty_orbital": {"eV": 1.11, "percent_on_the_guest": 0}}}}, "DD-RSH-CAM": {"moments_and_shares": "Hirshfeld's and Voronoi's, in our DFT code", "nearest_atoms_of_the_replaced_atom_Å": {"Se": [3.07, 3.07, 3.07, 3.07, 3.07, 3.07]}, "by_charge": {"0": {"no_atom_moved_in_this_functional": true, "nearest_atoms_Å": {"Se": [3.0, 3.0, 3.01, 3.01, 3.01, 3.01]}, "guest_off_its_site_Å": 0.0, "largest_move_of_a_host_atom_Å": 0.08, "the_cell's_moment_μB": 0, "highest_filled_orbital": {"eV": -0.44, "percent_on_the_guest": 1}, "lowest_empty_orbital": {"eV": 0.93, "percent_on_the_guest": 0}}}}}, "structure": {"host": {"relaxed_in": "r²SCAN+rVV10", "relaxed_by": "our DFT code", "cell": {"a": 6.141}, "sites": [["Pb", "4a", 0, 0, 0], ["Se", "4b", 0.5, 0.5, 0.5]], "starting_structure": "a measured one from the Crystallography Open Database"}, "defect_in_r²SCAN+rVV10": {"supercell_vectors_Å": [[9.211, 0.0, -9.211], [0.0, 9.211, -9.211], [9.211, 9.211, 0.0]], "the_16_nearest_atoms_from_the_guest_by_charge_Å": {"0": [["Se", 0.0, 3.0, 0.0], ["Se", 0.0, -3.0, 0.0], ["Se", 0.0, 0.0, 3.01], ["Se", -3.01, 0.0, 0.01], ["Se", 3.01, 0.0, -0.01], ["Se", 0.01, 0.0, -3.01], ["Pb", 0.01, -3.07, -3.05], ["Pb", -3.06, -3.07, 0.01], ["Pb", 0.0, 3.07, -3.05], ["Pb", 0.0, 3.07, 3.06], ["Pb", -3.06, 3.07, 0.0], ["Pb", 3.06, 3.08, 0.0], ["Pb", -3.06, 0.0, 3.07], ["Pb", 3.07, 0.0, -3.06], ["Pb", 3.06, -3.07, 0.0], ["Pb", 0.0, -3.07, 3.07]]}}}, "notes": {"on all the methods": ["Charges from +2 to −2 were calculated, in a supercell of 54 atoms whose images lie 13.0 Å apart. There, at one mean-value k-point, away from Γ, VASP relaxed 20 defect structures with PBEsol, and then, with r²SCAN+rVV10, the best at each charge that the defect held. A relaxation stops, often at its first step in the second functional, once it is predicted to gain under 4 meV more in the first or 8 meV in the second (16 after its first step), and that gain is counted. One that runs out of steps may have up to 50 meV left. The size correction (after Kumagai and Oba) uses a static permittivity of over 200. Of the structures in PBEsol, 4 began from random distortions, at a charge of 0. Where PBEsol left other forms near the best there, the lowest few were relaxed in r²SCAN+rVV10 too. That stage found no clearly lower state that is counted.", "At a charge of 0, it has 6 Se at 3.00 Å, where Pb had 6 Se at 3.07 Å.", "An electron that might trap itself beside it wasn't sought.", "Only the nearest neighbours are listed, so longer bonds may be left out.", "Every value leaves out spin–orbit coupling, which in r²SCAN+rVV10 narrows the host's gap by 0.54 eV (95%).", "The host was relaxed with its symmetry kept. On a coarser k-mesh that both codes took, VASP's gap with the supercell's PAW files differs from our DFT code's in HSE06 by +0.020 eV (+2.7%), and in DD-RSH-CAM by +0.061 eV (+11.4%). The conduction-band bottom is set by our DFT code's gap, so depths below it from VASP's cells would change by as much against VASP's own.", "DD-RSH-CAM's share of exact exchange comes from the electronic permittivity in r²SCAN, and wasn't made self-consistent. Fitted to the screening in the random-phase approximation on r²SCAN's bands, its inverse range is 1.19 Å⁻¹.", "Spin–orbit coupling closes the host's gap in r²SCAN, or nearly does, and may invert its bands, so that gap's change may understate how far the edges move.", "The search can still miss a lower structure. In 91 settled defects of a random sample, twelve further random starting structures at each charge that they held lowered the least energy at some Fermi level by over 0.1 eV in 11, in r²SCAN's first supercell. The median of those falls was 0.4 eV (17% of the gap), and the largest 1.9 eV. Counting unstable charges too, 27 of 424 states fell by over 0.1 eV. This record's values include no such further random structures.", "To scale any error here, 0.1 eV is 14% of this crystal's gap in HSE06. The tests and other runs of ours that the methods' notes cite mostly used earlier builds of the programs."], "on r²SCAN+rVV10": ["Aligned by the mean electrostatic potential, HSE06's valence-band top lies 0.12 eV below r²SCAN+rVV10's, and its conduction-band bottom 0.03 eV above r²SCAN+rVV10's, whose gap is 0.57 eV with the supercell's settings. Unless it is said below, a deep level stays put while those edges move, so its depth changes by that edge's shift.", "With r²SCAN+rVV10, VASP also relaxed the states that are stable or nearly so in a larger supercell, of 128 atoms whose images lie 17.4 Å apart, and corrected them likewise. That changed their energies by +0.11 eV at 0. In that cell they and the perfect crystal were last relaxed with four k-points in place of one, which by itself changed their energies by up to 0.02 eV. The results include those changes, while the structures are the first cell's. Any other charge takes the change of the nearest one that was repeated. Counting from the valence-band top, the first cell alone gave no level in the gap. A still larger cell might move the formation energy by up to as much again, either way.", "The defect is neutral at every Fermi level, with no level in the gap.", "With the Fermi level at the valence-band top, the formation energy is 2.19 eV at a charge of +2. By these runs that charge is never stable, and in a larger cell the defect may not keep it.", "The chemical potentials rest on energies at 0 K in r²SCAN+rVV10, by our DFT code, of the elements, the host and any competing phases, each relaxed within its symmetry and searched for lower magnetic states in small cells. Those phases were picked from lists of known and predicted crystals by earlier calculations and learned potentials' estimates, so one may have been missed. Unmeasured cells that seem to be only the host with a little of the guest weren't counted.", "The formation energy depends only on the difference between the two chemical potentials, and other pairs may give the same."], "on HSE06": ["Our DFT code then relaxed the perfect cell and two of the defect's structures in HSE06, on the same lattice but without dispersion forces. The perfect cell's atoms hardly moved. The valence-band top is the perfect cell's highest level, moved by HSE06's step from its k-point to the true top, and the gap of 0.7 eV is HSE06's by our DFT code.", "At each structure's end our DFT code searched for a lower electronic state, with the net spin free. The atoms were held in that search, so it can miss a state that is lower only once they have moved. For the states that count it found none more than 0.03 eV lower.", "With r²SCAN+rVV10, VASP also relaxed the states that are stable or nearly so in a larger supercell, of 128 atoms whose images lie 17.4 Å apart, and corrected them likewise. That changed their energies by +0.11 eV at 0. In that cell they and the perfect crystal were last relaxed with four k-points in place of one, which by itself changed their energies by up to 0.02 eV. HSE06 wasn't run in that cell, and its energies at those charges are given the same changes. Any other charge takes the change of the nearest one that was repeated.", "The defect is neutral at every Fermi level, with no level found in the gap. No positive state was found to be stable in the gap. No negative state was found to be stable in the gap.", "Counting from the valence-band top, the study from r²SCAN+rVV10's energies, in the same gap, has no level in the gap.", "The defect's own relaxation in HSE06 gained 0.02 eV at +2 and 0.00 eV at 0."], "on DD-RSH-CAM": ["Our DFT code then relaxed the perfect cell and two of the defect's structures in DD-RSH-CAM, on the same lattice but without dispersion forces. The perfect cell's atoms hardly moved. The valence-band top is the perfect cell's highest level, moved by DD-RSH-CAM's step from its k-point to the true top, and the gap of 0.5 eV is DD-RSH-CAM's by our DFT code. DD-RSH-CAM's share of exact exchange falls from 100% at short range to 6% at long range, which is the inverse of the crystal's electronic permittivity, and is half way between at 0.4 Å.", "At each structure's end our DFT code searched for a lower electronic state, with the net spin free. The atoms were held in that search, so it can miss a state that is lower only once they have moved. For the states that count it found none more than 0.03 eV lower.", "With r²SCAN+rVV10, VASP also relaxed the states that are stable or nearly so in a larger supercell, of 128 atoms whose images lie 17.4 Å apart, and corrected them likewise. That changed their energies by +0.11 eV at 0. In that cell they and the perfect crystal were last relaxed with four k-points in place of one, which by itself changed their energies by up to 0.02 eV. DD-RSH-CAM wasn't run in that cell, and its energies at those charges are given the same changes. Any other charge takes the change of the nearest one that was repeated.", "The defect is neutral at every Fermi level, with no level found in the gap. No positive state was found to be stable in the gap. No negative state was found to be stable in the gap.", "Counting from the valence-band top, the study from r²SCAN+rVV10's energies, in HSE06's gap of 0.7 eV, has no level in the gap.", "The defect's own relaxation in DD-RSH-CAM gained 0.01 eV at +2 and 0.00 eV at 0."]}, "run_times": ["HSE06 single point, with a search for lower states, in our DFT code (54 atoms): 208 s on 8 vCPUs (AMD EPYC).", "HSE06 relaxation, with a search for lower states, in our DFT code, 3 runs (54 atoms): 107 to 572 s each on 8 vCPUs (AMD EPYC, Intel Xeon).", "HSE06 band edges of the host in our DFT code (2 atoms): 6 s on 16 vCPUs (AMD EPYC).", "DD-RSH-CAM single point, with a search for lower states, in our DFT code (54 atoms): 393 s on 8 vCPUs (AMD EPYC).", "DD-RSH-CAM relaxation, with a search for lower states, in our DFT code, 3 runs (54 atoms): 129 to 1,141 s each on 8 vCPUs (AMD EPYC, Intel Xeon).", "DD-RSH-CAM band edges of the host in our DFT code (2 atoms): 6 s on 16 vCPUs (AMD EPYC).", "HSE06 single point of a reference in our DFT code, 2 runs (1 atoms): 12 to 15 s each on 8 vCPUs (AMD EPYC).", "r²SCAN+rVV10 single point, with a search for lower states, in our DFT code, 2 runs (54 atoms): 60 to 74 s each on 8 vCPUs (AMD EPYC).", "r²SCAN+rVV10 single point of a reference in our DFT code, 2 runs (1 atoms): 4 s each on 8 vCPUs (AMD EPYC)."]}